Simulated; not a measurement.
{"formula": "Pd2In2Bi", "space_group": "P4/mbm", "property": "relaxed structure and formation energy", "method": {"name": "r²SCAN", "program": "our DFT code", "known_error": "On compounds other than oxides and halides in our tests, it missed measured formation enthalpies by 0.06 eV per atom and volumes by 1.6% on average. Its competing phases and elements may have used any of our builds. Put on one zero, their energies agreed within 0.13 meV per atom in nine of ten, but about one magnetic run in fifty ended in another state."}, "notes": ["A learned potential took the relaxation's first steps, and DFT finished it. No distortion of lower symmetry was looked for, except any that an order of spins or orbitals brings, so the crystal may be unstable against one.", "The values with spin–orbit coupling rest on a further run, with no atom moved. All the others leave it out. In our tests on six compounds, our DFT code and VASP differed by 0.01 eV per atom on average in the coupling's effect on the formation energy.", "The hull is built from a list of measured and predicted phases of these elements, in the same method. Most of those were relaxed by a learned potential and then loosely by DFT, which in a few left the potential's cell as it was.", "In our tests the cohesive energies of 22 transition metals missed by 0.4 eV per atom on average, and a compound carries its elements' errors in proportion.", "Without spin–orbit coupling, which lowers free atoms of Tl, Pb, Bi and Po, the cohesive energy is too high.", "The states at the Fermi level are averaged over about 0.1 eV.", "The formation energy is relative to fcc Pd (ferromagnetic in r²SCAN, unlike the real metal; the moments lower that metal by about 10 meV per Pd atom), tetragonal In and rhombohedral Bi.", "Our list of phases has no other structure of this formula, so none was compared."], "values": {"formation_energy_eV_per_atom": -0.334, "energy_above_hull_meV_per_atom": 124, "cohesive_energy_eV_per_atom": 3.39, "band_gap_eV": 0.0, "states_at_fermi_level_per_eV_per_atom": 0.34, "unenhanced_sommerfeld_coefficient_mJ_per_K2_per_mol_of_atoms": 0.8, "density_g_per_cm3": 10.62, "volume_Å3_per_atom": 20.38, "magnetic_order": "none", "formation_energy_with_spin_orbit_eV_per_atom": -0.318, "band_gap_with_spin_orbit_eV": 0.0, "states_at_fermi_level_with_spin_orbit_per_eV_per_atom": 0.4, "dimensions_of_bonding": 3, "is_polar": false, "nearest_neighbours_Å": {"Pd–In": 2.82, "Pd–Bi": 3.05}, "neighbours": {"Pd": "6 In (2 at 2.82 and 4 at 2.84 Å), 2 Bi at 3.05 Å and 3 Pd (2 at 3.21 and 1 at 3.29 Å)", "In": "6 Pd (2 at 2.82 and 4 at 2.84 Å), 3 In (2 at 3.21 and 1 at 3.35 Å) and 4 Bi at 3.44 Å", "Bi": "4 Pd at 3.05 Å, 2 Bi at 3.21 Å and 8 In at 3.44 Å"}, "lowest_mixture_of_other_formulas": [{"formula": "Pd13In9", "space_group": "P-3m1", "share_of_atoms": 0.419, "formation_energy_eV_per_atom": -0.588, "structure_is_by_analogy": true}, {"formula": "Pd2In3", "space_group": "P-3m1", "share_of_atoms": 0.381, "formation_energy_eV_per_atom": -0.556, "structure_is_from": "the Materials Project"}, {"formula": "Bi", "share_of_atoms": 0.2}], "energy_above_that_mixture_meV_per_atom": 124}, "structure": {"cell": {"a": 7.969, "c": 3.208}, "sites": [["Pd", "4g", 0.146, 0.646, 0], ["In", "4h", 0.3515, 0.8515, 0.5], ["Bi", "2a", 0, 0, 0]], "relaxed_in": "r²SCAN", "before_relaxation": {"source": "a calculated one from the Alexandria database", "space_group": "P4/mbm", "cell": {"a": 8.082, "c": 3.199}, "sites": [["Pd", "4g", 0.1463, 0.6463, 0], ["In", "4h", 0.3515, 0.8515, 0.5], ["Bi", "2a", 0, 0, 0]]}}, "notes_on_the_results": {"notes": ["No lower state came from starting with parallel or opposed spins."]}, "run_times": {"relaxation_and_ground_state": ["The learned potential PET-MAD, first guess at the structure, which DFT may not use (10 atoms): 26 s on 4 vCPUs (AMD EPYC).", "Our DFT code, r²SCAN single point, 7 runs (10 atoms): from 13 s (63 k-points, spin-polarised) to 33 s (450 k-points) on 4 vCPUs (Intel Xeon), summing to 2.3 min.", "Our DFT code, r²SCAN single point, 3 runs (20 atoms, 96 k-points, spin-polarised, light settings): 12 to 40 s each on 16 vCPUs, summing to 67 s.", "Our DFT code, r²SCAN relaxation, 2 runs (10 atoms): 9 s (450 k-points, 5 steps) and 15 s (192 k-points, 6 steps) on 16 vCPUs.", "Our DFT code, r²SCAN single point with band energies (10 atoms, 216 k-points, bands at 128 k-points): 7 s on 16 vCPUs (AMD EPYC).", "Our DFT code, r²SCAN single point with density of states (10 atoms, 108 k-points, 864-point k-mesh for the density of states): 22 s on 4 vCPUs (Intel Xeon).", "Our DFT code, r²SCAN+SOC single point with density of states (10 atoms, 108 k-points, 864-point k-mesh for the density of states): 15 s on 16 vCPUs (AMD EPYC).", "Together these used 43 vCPU-minutes."]}}